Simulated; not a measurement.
{"formula": "Ca3PbO", "space_group": "Pm-3m", "property": "elastic stiffness", "method": {"name": "r²SCAN, from the stresses under strains of about 1% with the atoms relaxed, at 0 K", "program": "dft", "known_error": "In our tests of r²SCAN on semiconductors and insulators without moments, the bulk modulus was typically 6% from the measured one (167 crystals), and the shear modulus 4%, mostly too high (57)."}, "notes": ["The constants are the independent ones, in Voigt's notation.", "The first three moduli are a polycrystal's, as Hill's means of Reuss's and Voigt's bounds, and they give the sound speeds and the Debye temperature. The hydrostatic bulk modulus is a single crystal's, in the limit of zero pressure. The minimum conductivity is Cahill's estimate of what vibrations alone would carry in the same solid fully disordered, at high temperature, and isn't the crystal's.", "An elastically stable crystal can still have unstable vibrations.", "The values leave out spin–orbit coupling.", "The remaining notes are on the crystal's structure and ground state.", "Without spin–orbit coupling, the gap in r²SCAN of a compound of Pb, Bi or Po can be far wider than the real one, as it is in PbTe and Bi₂Te₃.", "With spin–orbit coupling a gap in r²SCAN is usually too narrow, so it needn't be nearer the real one than the gap without."], "values": {"bulk_modulus_GPa": 58.0, "shear_modulus_GPa": 50.4, "young_modulus_GPa": 117, "poisson_ratio": 0.16, "elastically_stable": true, "elastic_constants_GPa": {"C11": 117, "C12": 28.3, "C44": 54.7}, "density_g_per_cm3": 5.04, "hydrostatic_bulk_modulus_GPa": 58.0, "bulk_modulus_bounds_GPa": [58.0, 58.0], "shear_modulus_bounds_GPa": [50.1, 50.6], "universal_anisotropy_index": 0.05, "bulk_over_shear_modulus": 1.15, "young_moduli_along_x_y_z_GPa": [106, 106, 106], "linear_compressibilities_along_x_y_z_per_TPa": [5.75, 5.75, 5.75], "longitudinal_sound_speed_km_per_s": 4.98, "transverse_sound_speed_km_per_s": 3.16, "mean_sound_speed_km_per_s": 3.48, "debye_temperature_K": 366, "minimum_lattice_thermal_conductivity_W_per_m_K": 0.79}, "structure": {"cell": {"a": 4.837}, "sites": [["Ca", "3c", 0, 0.5, 0.5], ["Pb", "1a", 0, 0, 0], ["O", "1b", 0.5, 0.5, 0.5]], "relaxed_in": "r²SCAN", "starting_structure": "a measured one from the Crystallography Open Database"}, "ground_state": {"method": "r²SCAN", "program": "dft", "energy_above_hull_meV_per_atom": 0, "magnetic_order": "none"}, "run_times": {"this_property": ["r²SCAN relaxation in a fixed cell for the elastic constants, 2 runs (5 atoms, 14×14×14 k-mesh, 1 step): 16 to 18 s each on 16 vCPUs (AMD EPYC)."]}}